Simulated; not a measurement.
{"formula": "CaMgTi2O6", "space_group": "C2/c", "property": "effective masses", "method": {"name": "r²SCAN without spin–orbit coupling or phonons, as the bare bands' conductivity masses, averaged over each edge's carriers at 300 K", "program": "The DFT code and BoltzTraP2 26.3.1"}, "notes": ["A carrier's mass is the harmonic mean over directions.", "The distance to the next band is the least at one k-point, among the states within 0.1 eV of the edge.", "Values are capped at 50 mₑ. A heavier mass is only rough, and the interpolation's noise can make it far too light.", "Coordinates of k are in the reciprocal axes of the conventional cell.", "The remaining notes are on the crystal's structure and ground state.", "In a wide-gap oxide of Ti, V, Nb, Ta, Mo or W, the gap in r²SCAN is typically 0 to 15% below the measured edge of absorption, by our tests."], "caution": "Some of these results are doubtful; see the notes after them.", "structure": {"cell": {"a": 9.276, "b": 10.611, "c": 6.157, "beta": 114.93}, "sites": [["Ca", "4e", 0, 0.103, 0.25], ["Mg", "4e", 0, 0.8011, 0.25], ["Ti", "8f", 0.1515, 0.4192, 0.1875], ["O", "8f", 0.1039, 0.2624, 0.0785], ["O", "8f", 0.1171, 0.4524, 0.4616], ["O", "8f", 0.1324, 0.0757, 0.6753]], "relaxed_in": "r²SCAN", "starting_structure": "a calculated one from the Alexandria database"}, "values": {"electron_mass_mₑ": 4.0, "electron_masses_by_direction_mₑ": {"at 11° from c": 1.7, "at 11° from the normal to the bc plane": 5.7, "along b": "over 50"}, "electron_density_of_states_mass_mₑ": 11, "effective_density_of_conduction_states_at_300_K_per_cm3": 8.7e+20, "conduction_bottom_at": "near k = (0, 0, 0.18)", "distance_to_the_next_conduction_band_eV": 0.23, "hole_mass_mₑ": 4.1, "hole_masses_by_direction_mₑ": {"at 10° from the normal to the bc plane": 2.1, "along b": 6.8, "at 10° from c": 11}, "hole_density_of_states_mass_mₑ": 6.8, "effective_density_of_valence_states_at_300_K_per_cm3": 4.5e+20, "valence_top_at": "near k = (0.38, 0, −0.14)", "distance_to_the_next_valence_band_eV": 0.0}, "ground_state": {"method": "r²SCAN", "program": "dft", "energy_above_hull_meV_per_atom": 91, "magnetic_order": "none"}, "notes_on_the_results": {"notes": ["Electrons, whose edge lies at a point near k = (0, 0, 0.18): 1.74 mₑ at 11° from c, 5.71 at 11° from the normal to the bc plane and 120 along b, with a harmonic mean of 3.96. Their density-of-states mass, with all bands and valleys, is 10.6 mₑ. At the edge's own wavevector, the next band lies 0.51 eV higher. Among the states within 0.1 eV of the edge, that vertical distance falls to about 0.23 eV."], "on_the_method": {"known_error": "We have no test on bands as narrow as its electrons' and holes', whose masses depend strongly on the functional, and whose real carriers often hop as small polarons."}}, "run_times": {"this_property": ["r²SCAN single point with band energies, 6 runs (20 atoms, 36 k-points): from 8 s (bands at 66 k-points) to 23 s (bands at 320 k-points) on 16 vCPUs (AMD EPYC), summing to 86 s.", "r²SCAN single point with band energies (20 atoms, 36 k-points, bands at 2 k-points): 11 s on 4 vCPUs (AMD EPYC).", "BoltzTraP2, band interpolation and Boltzmann transport (20 atoms, 10 bands, 645 irreducible k-points): 30 s on 4 vCPUs (AMD EPYC).", "Together these used 26 vCPU-minutes."]}}